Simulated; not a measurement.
{"formula": "GdNbO4", "space_group": "P2/c", "property": "magnetocrystalline anisotropy and orbital moments", "method": {"name": "r²SCAN with spin–orbit coupling, in the projected form, by second variation, and then self-consistently", "program": "dft", "known_error": "On insulators of Gd and Eu in our tests, the results that passed our checks missed the measured anisotropy by up to 0.4 meV for each such atom. r²SCAN has no unique form for spins that can tilt. On 60 random magnets with small cells, in the DFT code but with older PAW data and coarser k-meshes, the spin–orbit part in its multicollinear form, which we trust less, differed from the projected form's by a median of 21%, and had the other sign for 6."}, "notes": ["These values belong to the calculated collinear order, which may well not be the real one, and another order would have others.", "A half-filled f shell has next to no orbital moment, so its own anisotropy is small. In our tests on gadolinium and on compounds of it and of europium, the results that passed our checks missed the measured anisotropy by up to 0.4 meV for each such atom in insulators, in r²SCAN, and by up to 1.8 in metals, in PBEsol.", "The anisotropy is for 0 K, and includes the dipolar energy. We haven't tested the orbital moments against measurements.", "The remaining notes are on the crystal's structure and ground state.", "In a wide-gap oxide of Ti, V, Nb, Ta, Mo or W, the gap in r²SCAN is typically 0 to 15% below the measured edge of absorption, by our tests.", "r²SCAN can choose the wrong magnetic order, or give one to a crystal that really has none."], "values": {"anisotropy_constant_MJ_per_m3": 0.019, "anisotropy_energy_meV_per_magnetic_atom": 0.0089, "easy_axis": "[1 0 −0.08]", "hard_axis": "[0.19 0 1]", "direction_is_clear_of_the_known_error": false, "orbital_moments_μB": {"spins along [1 0 −0.08]": {"Gd": 0.014}, "spins along b": {"Gd": 0.015}}}, "structure": {"cell": {"a": 5.154, "b": 5.495, "c": 5.363, "beta": 95.86}, "sites": [["Gd", "2e", 0, 0.2404, 0.25], ["Nb", "2f", 0.5, 0.6999, 0.25], ["O", "4g", 0.2555, 0.0836, 0.5995], ["O", "4g", 0.2668, 0.4397, 0.9811]], "relaxed_in": "r²SCAN", "starting_structure": "a calculated one from the Alexandria database"}, "ground_state": {"method": "r²SCAN", "program": "dft", "energy_above_hull_meV_per_atom": 0, "magnetic_order": "antiferromagnetic"}, "notes_on_the_results": {"notes": ["In the calculated order, spins are opposed in all of the Gd–Gd pairs at 3.76 Å and in all at 3.92 Å. The real crystal's pattern can be another.", "Spin–orbit coupling is added to the collinear state by second variation, and then self-consistently. In r²SCAN the spin moments within atomic spheres are Gd ±6.87 μB. Without spin–orbit coupling, and on a rough k-mesh, the gap is about 3.9 eV. With the coupling, the narrowest in the self-consistent runs is 3.85 eV.", "The easiest direction comes out as [1 0 −0.08]. Spins along b cost 0.0089 meV per magnetic atom more, and along [0.19 0 1], the hardest, 0.0484. The barrier between the first two is K = 0.0189 MJ/m³, to within about 0.0007 from the k-points and their smearing. K is less than semilocal functionals can miss by for half-filled f shells, so which direction is easier isn't settled.", "In meV per magnetic atom, the energy along b less that along [1 0 −0.08] is made of −0.106 from spin–orbit coupling in second variation, +0.000 from making it self-consistent and +0.115 from the dipolar fields between the atoms (without a sample's shape). Half the change in each element's spin–orbit energy is Gd −0.104, Nb −0.004, O +0.000. That splits what two elements cause together equally between them, and would add up to the first part if second order were exact.", "Orbital moments are means over a site's atoms, projected on orthogonalised (Löwdin) atomic orbitals, in second variation, and positive where parallel to the atom's spin.", "The dipolar part is summed over the spin density of the run without spin–orbit coupling. It leaves out each atom's field on itself, taking an atom to be all the points that lie nearest to it.", "In its projected form, r²SCAN sees the spin density only along the direction that is being tested, so a tilt of the spins away from that direction has no exchange field.", "The finest k-mesh has 576 points, with a smearing of 0.05 eV. The directions are compared by their free energies at that smearing. The PAW data and the cutoff, of 594 eV, are the defaults of the DFT code."]}, "run_times": {"this_property": ["r²SCAN single point (12 atoms, 72 k-points, spin-polarised): 8 s on 16 vCPUs (Intel Xeon).", "NumPy and SciPy, dipolar sum over the spin density: 3 s on 16 vCPUs (Intel Xeon).", "r²SCAN single point with force-theorem magnetic anisotropy, continued from the converged state (12 atoms, 72 k-points, 576-point k-mesh for the non-self-consistent bands, spin-polarised): 54 s on 16 vCPUs (Intel Xeon).", "r²SCAN+SOC single point, 4 runs (12 atoms, 576 k-points, non-collinear): 2.4 to 3.5 min each on 16 vCPUs (Intel Xeon), summing to 11 min.", "Together these used 3.2 vCPU-hours."]}}